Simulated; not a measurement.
{"formula": "Mg3CdO4", "space_group": "Pmn2_1", "property": "orbital make-up of the electronic states", "method": {"name": "r²SCAN, with Löwdin's projections of the states", "program": "our DFT code", "known_error": "In our tests on 61 crystals, our DFT code and VASP agreed within 0.05 eV on a centre and 1 point on a share nine times in ten, but another choice of orbitals often changes a share by 10 to 60% of itself, and typically moves a centre by 0.1 eV, or by 0.3 for an early metal's d and 0.7 for a metal's p."}, "notes": ["Our DFT code projects the states on free atoms' orbitals, made orthogonal by Löwdin's method, and our own script averages over energy, so counts and shares are approximate.", "A shell's centre is the mean energy of the middle 80% of its filled states, over all its element's atoms, and its marks are the means around their 10% and 90% points. Its count includes its share of the bonds, so a formally empty shell has one too.", "What a shell has below the lowest energy that is counted, as in the 2s bands of N, O and F, is left out, so its count can be short.", "In our tests against measurement (in arXiv:1505.05245 and arXiv:2007.11150), r²SCAN put the d states of Zn and Cd 1.6 to 3.2 eV too high.", "Energies are from the valence-band top, and states are counted down to −12 eV, or −17 for Cd 4d. A shell may have gaps between its marks, so its centre is a mean and needn't be a level. Weight in a distant band can pull a mark far out, and the centre too.", "The shares of the highest filled and the lowest empty state are means over any states that are degenerate with them. Those within 0.3 eV can differ, since a flatter band nearby can outweigh that state.", "The remaining notes are on the crystal's structure and ground state.", "The gap in r²SCAN is typically 20 to 30% too narrow, by our tests."], "caution": "Some of these results are doubtful; see the notes after them.", "structure": {"cell": {"a": 6.705, "b": 5.798, "c": 5.269}, "sites": [["Mg", "2a", 0, 0.1748, 0], ["Mg", "4b", 0.2488, 0.6642, 0.0006], ["Cd", "2a", 0, 0.8355, 0.5057], ["O", "2a", 0, 0.1978, 0.6256], ["O", "2a", 0, 0.8402, 0.0797], ["O", "4b", 0.2311, 0.3457, 0.127]], "relaxed_in": "r²SCAN", "starting_structure": "a calculated one from the Alexandria database"}, "values": {"filled_shells": {"Cd 4d": {"electrons_per_atom": 10.0, "centre_eV": -6.0, "lower_mark_eV": -6.1, "upper_mark_eV": -4.5}, "O 2p": {"electrons_per_atom": 5.5, "centre_eV": -1.38, "lower_mark_eV": -3.1, "upper_mark_eV": -0.3}}, "shares_within_0.3_eV_of_the_valence_band_top_percent": {"O 2p": 91, "Cd 4d": 6, "the rest": 3}, "shares_within_0.3_eV_of_the_conduction_band_bottom_percent": {"O 2p": 11, "the rest": 89}, "shares_of_the_highest_filled_state_percent": {"O 2p": 90, "Cd 4d": 8, "the rest": 2}, "shares_of_the_lowest_empty_state_percent": {"O 2p": 7, "the rest": 93}}, "ground_state": {"method": "r²SCAN", "program": "our DFT code", "energy_above_hull_meV_per_atom": 106, "magnetic_order": "none"}, "notes_on_the_results": {"notes": ["The rest of the states lies in shells that aren't named, such as most elements' outer s, or in no orbital, as between the atoms. At the conduction-band bottom it is so large that the named shells are a poor description. Most metals' empty p shells aren't projected on, so their neighbours' counts and shares take in part of that weight.", "The remaining notes are on the crystal's structure and ground state.", "Another structure of this formula, one built by analogy with a form of Ca₃CdO₄, in space group Cmmm, lies 29 meV per atom below the crystal."]}, "run_times": {"this_property": ["Our DFT code, r²SCAN single point with density of states (16 atoms, 100 k-points, 990-point k-mesh for the density of states): 32 s on 16 vCPUs (AMD EPYC)."]}}